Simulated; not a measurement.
{"formula": "PtSe2", "space_group": "Pnma", "property": "spin–orbit splittings at the band edges", "method": {"name": "r²SCAN with spin–orbit coupling", "program": "dft", "known_error": "In our tests on 11 semiconductors with no atom heavier than tellurium, r²SCAN's split-off energies were typically 5% under the measured ones (in Carrier and Wei, arXiv:cond-mat/0403409), while its gaps are usually too narrow, and its spin splittings have had only one test against measurement (Sakano et al., arXiv:1205.3005)."}, "notes": ["The bands, and so the gap, were made self-consistent with spin–orbit coupling, with no atom moved."], "caution": "The crystal's structure or ground state is in some doubt; see the notes after the results.", "structure": {"cell": {"a": 11.393, "b": 3.733, "c": 6.101}, "sites": [["Pt", "4c", 0.1368, 0.25, 0.0775], ["Se", "4c", 0.2313, 0.25, 0.4553], ["Se", "4c", 0.4892, 0.25, 0.7285]], "relaxed_in": "r²SCAN", "starting_structure": "a calculated one from the Alexandria database"}, "values": {"r²SCAN_gap_without_the_coupling_eV": 0.07, "r²SCAN_gap_with_the_coupling_eV": 0.0}, "measured": ["Measured on PtSe2 (1T, P-3m1): band gap 0.62 eV (film, bilayer, scanning tunneling spectroscopy)."], "ground_state": {"method": "r²SCAN", "program": "dft", "energy_above_hull_meV_per_atom": 88, "magnetic_order": "none"}, "notes_on_the_results": {"notes": ["With the coupling any gap is under 0.05 eV in this functional, so there are no band edges to tell of.", "HSE06 with the coupling keeps a gap, of 0.20 eV.", "The remaining notes are on the crystal's structure and ground state.", "The crystal lies 88 meV per atom above another structure of this formula, a measured one (COD 1539198) in space group P-3m1.", "In r²SCAN, a gap as narrow as this crystal's is often half the real one, or less.", "Spin–orbit coupling takes the ground state's density of states at the Fermi level from 0.00 to 0.04 per eV per atom."]}, "run_times": {"this_property": ["r²SCAN+SOC single point with band energies (12 atoms, 112 k-points, with a search for the band edges over many further k-points): 25 s on 16 vCPUs (AMD EPYC)."]}}